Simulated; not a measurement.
{"formula": "CrPdPt2", "space_group": "P4/mmm", "property": "plasma frequency and Fermi velocity", "method": {"name": "r²SCAN", "program": "The DFT code and BoltzTraP2 26.3.1", "known_error": "In our tests on 28 metals, its plasma frequencies missed the measured ones by 13% in the median and were mostly too high, most of all in the magnets Fe and FeSn, at 1.7 and 2.6 times the measured."}, "notes": ["BoltzTraP2 interpolated the bands from 2601 irreducible k-points. The sums over the Fermi surface are at 300 K, without spin–orbit coupling. The plasma frequency is Drude's, unscreened. All electrons are taken to have one mean free path λ, which isn't calculated. Correlations that make electrons heavier are left out.", "These are the figures of the magnetic order that is given, and can change much with that order.", "The remaining notes are on the crystal's structure and ground state.", "r²SCAN puts the magnetic metals Cr, Fe and Co too low in energy beside many of their compounds, so one that has been made can seem unstable, most of all where that element is among its competing phases.", "r²SCAN can give a metal moments that are too large, or that the real one lacks, and can choose the wrong order."], "values": {"plasma_frequency_eV": 5.46, "rms_fermi_velocity_1e5_m_per_s": 3.67, "resistivity_times_mean_free_path_1e-16_ohm_m2": 6.74, "lowest_plasma_frequency_eV": 5.38, "highest_plasma_frequency_eV": 5.51, "resistivity_times_mean_free_path_along_best_axis_1e-16_ohm_m2": 6.66, "resistivity_times_mean_free_path_along_worst_axis_1e-16_ohm_m2": 6.92}, "structure": {"cell": {"a": 3.898, "c": 3.904}, "sites": [["Cr", "1a", 0, 0, 0], ["Pd", "1c", 0.5, 0.5, 0], ["Pt", "2e", 0, 0.5, 0.5]], "relaxed_in": "r²SCAN", "starting_structure": "a calculated one from the Alexandria database"}, "ground_state": {"method": "r²SCAN", "program": "dft", "energy_above_hull_meV_per_atom": 24, "magnetic_order": "antiferromagnetic"}, "notes_on_the_results": {"notes": ["The plasma frequency is 5.51 eV in the ab plane and 5.38 along c, with a root mean square of 5.46. On their own k-mesh, these sums have 1.26 states per eV and atom at the Fermi level.", "The resistivity times λ is 6.66 × 10⁻¹⁶ Ω m² in the ab plane and 6.92 along c, with a harmonic mean of 6.74."]}, "run_times": {"this_property": ["r²SCAN single point with band energies, 14 runs (8 atoms, 9×9×9 k-mesh, spin-polarised): from 14 s (bands at 66 k-points) to 25 s (bands at 520 k-points) on 16 vCPUs (AMD EPYC), summing to 4.8 min.", "BoltzTraP2, band interpolation and Boltzmann transport, 5 runs (8 atoms, 30 bands): from 22 s (66 irreducible k-points) to 68 s (2,601 irreducible k-points) on 4 vCPUs (AMD EPYC), summing to 3.7 min.", "Together these used 92 vCPU-minutes."]}}